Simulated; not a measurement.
{"formula": "Bi2O2(SeO4)", "space_group": "Ccce", "property": "Seebeck coefficient against doping and temperature", "of": {"carriers": "electrons"}, "method": {"name": "Boltzmann equation at a constant relaxation time, on r²SCAN's bands with spin–orbit coupling", "program": "The DFT code and BoltzTraP2 26.3.1"}, "notes": ["BoltzTraP2 interpolated the bands from 173 k-points that symmetry leaves distinct, and misses further points near the edges by about 1 meV.", "Each mass is that of one parabolic band with as many electrons and the same conductivity or Seebeck coefficient.", "The values without an axis are for grains of all orientations side by side.", "While one sign of carrier conducts, the coefficient depends on how the relaxation time changes with energy, and not on its length. The second set of values has scattering in proportion to the density of states, which in doped crystals missed measurements by more, nearly always falling short, and sometimes had the wrong sign.", "The highest power factor is sought among the dopings of 10¹⁷ to 10²¹ per cm³ that give the coefficient the carriers' own sign, and leave the Fermi level within 0.5 eV of the gap.", "Doping only moves the Fermi level in the static crystal's bands, which is crude at 10²¹ per cm³. Phonon drag and polarons are left out, and whether the crystal can be so doped or so heated isn't calculated.", "The remaining notes are on the crystal's structure and ground state.", "With spin–orbit coupling a gap in r²SCAN is usually too narrow, so it needn't be nearer the real one than the gap without."], "caution": "Some of these results are doubtful; see the notes after them.", "values": {"net_doping_per_cm3": [1e+18, 1e+19, 1e+20, 1e+21], "seebeck_coefficient_microvolt_per_K": {"300 K": [-430, -237, -84, -16], "600 K": [-523, -327, -148, -33], "900 K": [-578, -381, -193, -51]}, "seebeck_coefficient_with_scattering_by_density_of_states_microvolt_per_K": {"300 K": [-378, -190, -51, -7], "600 K": [-468, -273, -100, -14], "900 K": [-520, -323, -140, -20]}, "seebeck_coefficient_by_axis_microvolt_per_K": {"a": {"300 K": [-431, -238, -85, -18], "600 K": [-526, -330, -152, -36], "900 K": [-583, -385, -198, -54]}, "b": {"300 K": [-426, -234, -78, -4], "600 K": [-511, -315, -132, -8], "900 K": [-557, -359, -168, -14]}, "c": {"300 K": [-431, -238, -85, -18], "600 K": [-525, -329, -151, -37], "900 K": [-582, -385, -198, -55]}}, "conductivity_over_relaxation_time_1e18_per_ohm_m_s": {"300 K": [0.047, 0.47, 4.4, 31], "600 K": [0.045, 0.44, 4.2, 30], "900 K": [0.042, 0.42, 4.0, 29]}, "conductivity_over_relaxation_time_by_axis_1e18_per_ohm_m_s": {"a": {"300 K": [0.056, 0.56, 5.3, 42], "600 K": [0.054, 0.54, 5.2, 41], "900 K": [0.052, 0.51, 5.0, 39]}, "b": {"300 K": [0.028, 0.27, 2.5, 9.1], "600 K": [0.025, 0.25, 2.2, 8.8], "900 K": [0.022, 0.22, 2.0, 8.4]}, "c": {"300 K": [0.057, 0.57, 5.5, 42], "600 K": [0.055, 0.55, 5.3, 41], "900 K": [0.053, 0.52, 5.1, 40]}}, "fermi_level_above_the_conduction_band_bottom_eV": {"300 K": [-0.06, 0.0, 0.12, 0.48], "600 K": [-0.18, -0.06, 0.1, 0.47], "900 K": [-0.33, -0.15, 0.06, 0.46]}, "conductivity_mass_in_electron_masses": {"300 K": [0.6, 0.6, 0.64, 0.91], "600 K": [0.63, 0.63, 0.66, 0.93], "900 K": [0.67, 0.67, 0.7, 0.96]}, "seebeck_mass_in_electron_masses": {"300 K": [0.61, 0.61, 0.63, 0.55], "600 K": [0.63, 0.63, 0.65, 0.56], "900 K": [0.64, 0.64, 0.65, 0.57]}, "highest_power_factor_over_relaxation_time_1e10_W_per_m_K2_s": {"300 K": 3.4, "600 K": 9.4, "900 K": 16}, "doping_at_that_power_factor_per_cm3": {"300 K": 4e+19, "600 K": 1e+20, "900 K": 2e+20}, "seebeck_coefficient_at_that_power_factor_microvolt_per_K": {"300 K": -128, "600 K": -131, "900 K": -147}, "gap_of_these_bands_eV": 2.26}, "structure": {"origin_choice": 2, "cell": {"a": 5.727, "b": 15.221, "c": 5.746}, "sites": [["Bi", "8f", 0, 0.5788, 0.25], ["Se", "4a", 0, 0.25, 0.25], ["O", "8h", 0.25, 0, 0.0116], ["O", "16i", 0.1569, 0.1803, 0.4063]], "relaxed_in": "r²SCAN", "starting_structure": "a guess, made by putting other elements into another crystal's structure, and relaxing or resizing it with learned potentials"}, "ground_state": {"method": "r²SCAN", "program": "dft", "energy_above_hull_meV_per_atom": 9, "magnetic_order": "none"}, "notes_on_the_results": {"notes": ["The bands have a gap of 2.26 eV, against a gap of 2.74 eV without spin–orbit coupling.", "Within 0.3 eV of their bottom, the conduction bands have minima at the zone-boundary point k = (0, 1, 0) (one valley). Here k is in the reciprocal axes of the conventional cell. Valleys with a barrier of under 15 meV between them count as one.", "The remaining notes are on the crystal's structure and ground state.", "Without spin–orbit coupling, a wide gap in r²SCAN of an oxide of Bi is typically within about 10% of the measured edge of absorption."], "on_the_method": {"known_error": "In our only tests with gaps over 1 eV in r²SCAN, on three oxides and TiCoSb, whose gaps reach 2.2 eV, it fell short of all 14 measured coefficients, typically by a third."}}, "run_times": {"this_property": ["r²SCAN+SOC single point with band energies, 3 runs (18 atoms, 36 k-points): from 21 s (bands at 37 k-points) to 47 s (bands at 114 k-points) on 16 vCPUs (AMD EPYC), summing to 97 s.", "BoltzTraP2, band interpolation and Boltzmann transport (18 atoms, 12 bands, 173 irreducible k-points): 4 s on 4 vCPUs (AMD EPYC).", "BoltzTraP2, band interpolation and search for valleys (18 atoms, 12 bands, 173 irreducible k-points): 2 s on 4 vCPUs (AMD EPYC).", "Together these used 26 vCPU-minutes."]}}